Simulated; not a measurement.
{"formula": "Ca5Co2N6", "space_group": "C2/c", "property": "altermagnetism and spin splitting", "method": {"name": "r²SCAN", "program": "dft", "known_error": "Its classing of a given order agreed with a second analysis for all 137 antiferromagnets in our tests, so it is as sure as the calculated order and structure."}, "notes": ["The remaining notes are on the crystal's structure and ground state.", "r²SCAN can choose the wrong magnetic order, or give one to a crystal that really has none."], "caution": "The crystal's structure or ground state is in some doubt; see the notes after the results.", "values": {"is_altermagnet": false, "largest_spin_moment_within_a_sphere_μB": 2.19, "best_other_order_less_best_altermagnet_meV_per_magnetic_atom": -170}, "structure": {"cell": {"a": 9.979, "b": 6.065, "c": 12.632, "beta": 102.53}, "sites": [["Ca", "4e", 0, 0.133, 0.25], ["Ca", "8f", 0.0672, 0.2418, 1.0007], ["Ca", "8f", 0.158, 0.3928, 0.7247], ["Co", "8f", 0.2233, 0.3693, 0.427], ["N", "8f", 0.049, 0.4624, 0.3719], ["N", "8f", 0.1427, 0.0337, 0.6451], ["N", "8f", 0.2214, 0.0556, 0.4269]], "relaxed_in": "r²SCAN", "starting_structure": "a calculated one from the Materials Project"}, "ground_state": {"method": "r²SCAN", "program": "dft", "energy_above_hull_meV_per_atom": 83, "magnetic_order": "antiferromagnetic"}, "notes_on_the_results": {"notes": ["In the calculated order, spins are opposed in all of the Co–Co pairs at 2.31 Å. The real crystal's pattern can be another.", "It isn't an altermagnet, since a translation takes one spin's atoms to the other's, which makes the two spins' bands the same at every k-point. Of the orders that were searched, the best altermagnet lies 170 meV per Co higher. That compares the best order of each sort on the structure and k-points of the search's rougher runs, and so leaves out what each gains by relaxing.", "The remaining notes are on the crystal's structure and ground state.", "Without a U, the gap in r²SCAN of a compound with moments on an open d shell can be several times too narrow."]}}